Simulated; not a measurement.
{"formula": "Ba3SiSe5", "space_group": "Pnma", "property": "relaxed structure and formation energy", "method": {"name": "r²SCAN+rVV10", "program": "dft"}, "notes": ["A learned potential took the relaxation's first steps, and DFT finished it. No distortion of lower symmetry was looked for, except any that an order of spins or orbitals brings, so the crystal may be unstable against one.", "The hull is built from a list of measured and predicted phases of these elements, in the same method. Most of those were relaxed by a learned potential and then loosely by DFT, which in a few left the potential's cell as it was.", "A label such as Ba1 counts that element's sites, in the structure's order.", "The formation energy is relative to bcc Ba, diamond Si and trigonal Se.", "Our list of phases has no other structure of this formula, so none was compared.", "The gap in r²SCAN+rVV10 is typically 20 to 30% too narrow, by our tests."], "structure": {"cell": {"a": 12.406, "b": 9.864, "c": 8.888}, "sites": [["Ba", "4c", 0.02, 0.25, 0.1125], ["Ba", "8d", 0.1819, 0.017, 0.5742], ["Si", "4c", 0.3996, 0.25, 0.8066], ["Se", "4c", 0.219, 0.25, 0.8482], ["Se", "4c", 0.2647, 0.25, 0.3157], ["Se", "4c", 0.498, 0.25, 0.0189], ["Se", "8d", 0.0558, 0.561, 0.1809]], "relaxed_in": "r²SCAN+rVV10", "before_relaxation": {"source": "a calculated one from the Open Quantum Materials Database", "space_group": "Pnma", "cell": {"a": 12.544, "b": 9.97, "c": 9.052}, "sites": [["Ba", "4c", 0.0182, 0.25, 0.1149], ["Ba", "8d", 0.1838, 0.0173, 0.5753], ["Si", "4c", 0.4008, 0.25, 0.8064], ["Se", "4c", 0.2205, 0.25, 0.848], ["Se", "4c", 0.2636, 0.25, 0.3151], ["Se", "4c", 0.499, 0.25, 0.0172], ["Se", "8d", 0.0542, 0.5627, 0.1784]]}}, "values": {"formation_energy_eV_per_atom": -1.874, "energy_above_hull_meV_per_atom": 0, "cohesive_energy_eV_per_atom": 4.65, "band_gap_eV": 2.62, "gap_is_direct": false, "least_direct_gap_eV": 2.7, "density_g_per_cm3": 5.1, "volume_Å3_per_atom": 30.21, "magnetic_order": "none", "dimensions_of_bonding": 3, "is_polar": false, "nearest_neighbours_Å": {"Si–Se": 2.24, "Ba–Se": 3.16}, "neighbours": {"Ba1": "8 Se at 3.16 to 3.53 Å [BaSe₈ triangular dodecahedron]", "Ba2": "9 Se at 3.34 to 3.91 Å and 1 Si at 3.69 Å", "Si": "4 Se (2 at 2.24, 1 at 2.25 and 1 at 2.27 Å) [SiSe₄ tetrahedron, angles 107 to 114°]", "Se1 and Se3": "1 Si at 2.25 to 2.27 Å and 5 Ba at 3.29 to 3.53 Å", "Se2": "6 Ba at 3.23 to 3.53 Å", "Se4": "1 Si at 2.24 Å and 5 Ba at 3.16 to 3.91 Å"}, "lowest_mixture_of_other_formulas": [{"formula": "Ba2SiSe4", "space_group": "P2_1/m", "share_of_atoms": 0.778, "formation_energy_eV_per_atom": -1.718, "structure_is_from": "the Materials Project"}, {"formula": "BaSe", "space_group": "Fm-3m", "share_of_atoms": 0.222, "formation_energy_eV_per_atom": -2.395, "structure_is_from": "the Materials Project"}], "energy_above_that_mixture_meV_per_atom": -6}, "measured": ["Measured: band gap 2.58 eV (orthorhombic).", "Measured: density 5.035 g/cm³ (orthorhombic, calculated from X-ray cell)."], "notes_on_the_results": {"notes": ["Through its 8 Se, Ba1 shares faces with 6 Ba, edges with 6 Ba and 1 Si, and corners with 4 Ba and 4 Si. Through its 9 Se, Ba2 shares faces with 8 Ba and 1 Si, edges with 2 Ba and 2 Si, and corners with 9 Ba. Through its 4 Se, Si shares faces with 2 Ba, edges with 5 Ba, and corners with 4 Ba.", "No moments survive from a start with parallel spins.", "The band gap is indirect, from Γ to the zone-boundary point k = (0, 0, 0.5). The least direct gap lies at Γ. Here k is in the reciprocal axes of the conventional cell."], "on_the_method": {"known_error": "On compounds with a large volume per atom in our tests, it missed measured formation enthalpies by 0.06 eV per atom and volumes by 1.7% on average. Its competing phases and elements may have used any of our builds. Put on one zero, their energies agreed within 0.13 meV per atom in nine of ten, but about one magnetic run in fifty ended in another state."}}, "run_times": {"relaxation_and_ground_state": ["The learned potential PET-MAD, first guess at the structure, which DFT may not use (36 atoms): 12 s on 4 vCPUs (Intel Xeon).", "r²SCAN+rVV10 single point, 2 runs (36 atoms): 13 s (36 k-points) and 19 s (12 k-points, spin-polarised) on 16 vCPUs (AMD EPYC).", "r²SCAN+rVV10 relaxation (36 atoms, 12 k-points, 6 steps): 23 s on 16 vCPUs (Intel Xeon).", "r²SCAN+rVV10 single point with band energies, 2 runs (36 atoms, 12 k-points): 14 s (bands at 8 k-points) and 36 s (bands at 48 k-points) on 16 vCPUs (AMD EPYC).", "Together these used 29 vCPU-minutes."]}}